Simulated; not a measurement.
{"property": "binding of a point defect to a dislocation", "host": "GaAs", "host_structure": "zinc-blende", "dislocation": "30° Shockley partial", "burgers_vector": "1/6⟨112⟩, 2.31 Å long", "line": "⟨110⟩", "glide_plane": "{111}", "core": "As core", "form": "glide set, with its core atoms paired along the line", "defect": "As in place of Ga", "series": ["Substitutes for Ga, and its vacancy, at the 30° Shockley partial (As core) in GaAs, by defect", "As in place of Ga at the dislocations of GaAs, by dislocation"], "definition": "The defect's energy in the perfect crystal less that at its best place found at the core, each over the same cell without it, so that a positive value means attraction. The defect is defined by the atoms added and removed, and may take any shape. The main value has the Fermi level at the middle of each method's own gap, and on each side the charge that HSE06 makes stable there, among those found. The cores' own bands keep their filling.", "cell": "A periodic cell of 576 atoms, 16.0 Å long along the line, has two straight dislocations of opposite sign, joined by a ribbon of intrinsic stacking fault. Each lies 19 Å from the nearest other, and the cell was strained to cancel its mean stress, except along the line. The two cores are chemically unlike, and can carry opposite charges, which shifts each one's electrostatic potential. One dislocation takes the defect.", "method": "Plane-wave PAW DFT in our DFT code, at 0 K, with no vibrations or spin–orbit coupling. Every run has a cutoff of 330 eV (the middle of its fade, and below the program's default for many elements), with our DFT code's larger frozen core for As, and Gaussian smearing of 0.01 eV. r²SCAN relaxed the structures, at its own lattice. The values in HSE06 and a dielectric-dependent r²SCAN hybrid (8.6% exact exchange, which is 1/ε∞ in r²SCAN) are single points on those. Each supercell's energy follows our DFT code's search for lower electronic states, magnetic ones included. The reference is a perfect supercell of 576 atoms with the same length along the line. Forces are under 0.02 eV/Å, at the k-point (¼, ¼, ¼). Charged cells have Kumagai and Oba's correction, with r²SCAN's static permittivity (a mean of 13.7), and the two cells are aligned by the potential at the atoms farthest from the cores. A charge counts only where our own test finds its carriers bound to the defect, and not spread through the cell or along a core. A carrier that only a hybrid's own relaxation would trap is missed.", "search": "At the core the learned potential PET-MAD made 67 relaxations, from unlike sites and from random leaps. At each charge of the main search another learned potential relaxed 47 starts. DFT relaxed 33 structures: the lowest of those and some sites picked for their strain or bonding, and at other charges its own lowest and some with a bond opened. The perfect crystal was searched likewise, with 15 in DFT.", "known_errors": "This kind of calculation missed its small check against measurements. In Si, r²SCAN binds neutral O 44% and neutral B 90% more strongly than measured, and neutral Au 53% more weakly, though measurements average over sites. A weaker check of sites, mostly against images of nitride alloys, passed with 9 of 10: in eight cases in GaN, AlN and diamond (four from one experiment) r²SCAN puts the solute on the observed side of the core, as its size alone would, and in GaN it picks the dislocation that gathers more Al, but not the one that gathers more Mg. Binding energies in other hosts, and the charge levels, are unchecked. In 15 repeats, a cell with 1.8 times the atoms changed r²SCAN's binding by 0.025 eV (3%) on average, and by up to 0.08 eV (20%) for a charged dopant in GaAs. In 5, a longer line changed it by 0.016 eV (1%) on average. In 29 random cases, two searches from different seeds, one twice as wide and neither with exchanges of atoms, gave main values within 0.05 eV in 25. For a vacancy and an interstitial in SiC they differed by 0.6 and 0.7 eV (19 and 66%). In 6 cases the energy at some charge differed by over 0.1 eV, so the other charges and the levels are less sure. On 67 bindings in 14 semiconductors, r²SCAN in VASP differed by 0.024 eV (2%) on average, and at most by 0.18 eV (43%), for Cu in InP. That leaves out five in which VASP ended in another spin state, and those in which it gave no value. In 58 tests of r²SCAN, PBEsol and RPBE on small cells, these settings gave forces within 0.5% of those at 600 eV with the default cores.", "charge": {"at_the_core": 0, "in_the_perfect_crystal": 1}, "binding_energy_eV": {"r²SCAN": 0.84, "HSE06": 0.85, "dielectric-dependent r²SCAN hybrid": 0.86}, "by_charge": {"+2": {"r²SCAN at the core": "4 As at 2.43–2.49 Å, 0.0 μB, and metastable, as freeing carriers to a band gains 0.14 eV", "r²SCAN in the perfect crystal": "4 As at 2.49 Å, 0.0 μB"}, "+1": {"r²SCAN at the core": "4 As at 2.45–2.61 Å, 1.0 μB, and metastable, as freeing carriers to a band gains 0.34 eV", "r²SCAN in the perfect crystal": "4 As at 2.55–2.56 Å, 1.0 μB"}, "0": {"r²SCAN at the core": "4 As at 2.54–2.67 Å, 0.0 μB", "r²SCAN in the perfect crystal": "4 As at 2.60–2.61 Å, 0.0 μB", "binding_eV": {"r²SCAN": 0.97, "HSE06": 1.03}}, "−1": {"r²SCAN at the core": "4 As at 2.50–2.70 Å, 1.0 μB", "r²SCAN in the perfect crystal": "3 As at 2.51–2.53 Å, 1.0 μB, and metastable, as freeing carriers to a band gains 0.60 eV"}, "−2": {"r²SCAN at the core": "4 As at 2.46–2.80 Å, 0.0 μB", "r²SCAN in the perfect crystal": "4 As at 2.53–3.12 Å, 0.0 μB, and metastable, as freeing carriers to a band gains 1.17 eV"}}, "charge_levels": {"about": "Transitions between the charges that count, in eV above the perfect crystal's valence edge, so with no shallow, hydrogen-like ones. HSE06 has only the charges that r²SCAN makes stable in or near its gap, at the core or in the crystal. The core's are given only within the window in which the clean core stays neutral, as judged by the clean array's bands and by opening a bond to trap two carriers.", "r²SCAN": {"crystal's_gap": 0.96, "in_the_perfect_crystal": {"+2/+1": 0.22, "+1/0": 0.61}, "window": [0.1, 0.65], "at_the_core": {"0/−2": 0.57}, "binding_eV_with_the_Fermi_level_at_the_window's_ends": [0.35, 1.12]}, "HSE06": {"crystal's_gap": 1.36, "in_the_perfect_crystal": {"+2/+1": 0.5, "+1/0": 0.86}, "window": [0.12, 0.93], "at_the_core": {"+2/0": 0.17, "0/−2": 0.83}, "binding_eV_with_the_Fermi_level_at_the_window's_ends": [0.02, 1.23]}}, "by_place": {"about": "r²SCAN's binding at each unlike place that it relaxed, with the charge 0 there and in the perfect crystal. It leaves out 3 where the defect didn't hold that charge or the other dislocation changed, which may be lower.", "columns": ["x from the core's middle (Å)", "y", "the clean site's volume (% over the crystal's)", "nearest atoms", "binding (eV)"], "rows": [[-2.2, -0.1, 8.0, "4 As at 2.54–2.67 Å", 0.97], [1.7, -0.1, 8.4, "4 As at 2.53–2.69 Å", 0.96], [0.2, 3.2, 3.9, "4 As at 2.49–2.79 Å", 0.81], [2.1, 0.2, -0.6, "4 As at 2.48–2.69 Å", 0.58], [5.6, 0.2, -1.5, "4 As at 2.47–2.62 Å", 0.34], [0.9, -6.8, -2.8, "4 As at 2.47–2.64 Å", 0.06], [-8.3, -9.8, 0.0, "4 As at 2.58–2.62 Å", 0.01, "between the dislocations"], [0.3, -6.2, -2.8, "3 As at 2.41–2.44 Å", -0.37]]}, "structures_in_r²SCAN": {"about": "Of the main states. Atoms are given in Å from the guest, with z along the line, and at the core y normal to {111}. The crystal's nearest neighbours are 2.45 Å apart. A Löwdin charge depends on its basis, and suits only a comparison of the two places.", "clean_core": {"period_ang": 8.02, "in_8.02_ang_of_line": {"rings_of_3_4_5_or_7_atoms": {"5": 3}, "atoms_without_their_four_usual_neighbours": {"As bonded to 1 As and 3 Ga": 2}}, "shortest_and_longest_bonds_ang": {"Ga–As": [2.4, 2.56], "As–As": [2.53, 2.53]}, "least_and_greatest_bond_angle_deg": [91, 124]}, "at_the_core": {"ang_from_the_core's_middle": 2.2, "side": "level with its middle", "clean_site's_Voronoi_volume_percent_over_the_crystal's": 8.0, "clean_site's_neighbours": {"As": 4}, "nearest_atoms": "4 As at 2.54–2.67 Å", "ang_off_its_site": 0.36, "host_atoms_that_moved_over_0.3_bonds": 0, "Lowdin_charge_e": 0.18, "moment_added_to_the_cell_muB": 0.0, "atoms": ["As 0.00 0.00 0.00", "As -1.46 -0.66 1.97", "As 0.12 2.54 0.25", "As -1.36 -0.65 -2.06", "As 1.97 -0.83 -1.60", "Ga 1.97 -3.16 -0.72", "Ga -1.48 -3.13 1.72", "Ga -1.05 3.40 -1.78", "As -0.32 -3.97 -0.32", "Ga -0.31 0.18 3.99", "Ga -0.16 0.16 -4.09", "Ga -3.65 0.19 -1.98", "Ga -1.48 -3.16 -2.27", "Ga 2.55 3.28 0.57", "Ga -1.06 3.39 2.27", "Ga -3.72 0.19 2.01", "Ga 4.14 0.08 -1.06"]}, "in_the_perfect_crystal": {"nearest_atoms": "4 As at 2.55–2.56 Å", "ang_off_its_site": 0.0, "host_atoms_that_moved_over_0.3_bonds": 0, "Lowdin_charge_e": 0.22, "moment_added_to_the_cell_muB": 1.0, "guest's_Hirshfeld_moment_muB": 0.07, "charge_correction_eV": 0.05, "atoms": ["As 0.00 0.00 0.00", "As 0.00 2.55 0.00", "As 1.21 -0.85 2.08", "As 1.21 -0.85 -2.08", "As -2.41 -0.85 0.00", "Ga -0.02 0.02 4.05", "Ga -0.02 0.02 -4.05", "Ga -1.18 3.29 -2.04", "Ga -1.18 3.29 2.04", "Ga 1.16 -3.32 2.00", "Ga 1.16 -3.32 -2.00", "Ga -2.31 -3.32 0.00", "Ga -3.50 0.02 2.04", "Ga -3.50 0.02 -2.04", "Ga 2.36 3.29 0.00", "Ga 3.52 0.02 -2.00", "Ga 3.52 0.02 2.00"]}}, "run_times": ["r²SCAN relaxation of the host alone in the dipole's cell, with a search for lower electronic states, in our DFT code (576 atoms): 48 s on one H200.", "a search of a defect's sites and shapes, with the learned potential PET-MAD, 2 runs (576 atoms): 254 to 300 s each on 16 vCPUs (AMD EPYC).", "r²SCAN relaxation of the defect in the dipole's cell, with a search for lower electronic states, in our DFT code, 33 runs (576 atoms): 40 to 290 s each on one H200.", "relaxations with a learned potential, and not DFT, 10 runs (576 atoms): 4 to 10 s each on one shared H100.", "r²SCAN relaxation of the host after the guest has left, in the dipole's cell, with a search for lower electronic states, in our DFT code, 2 runs (576 atoms): 55 s each on one H200.", "HSE06 single point of the defect in the dipole's cell, with a search for lower electronic states, in our DFT code, 4 runs (576 atoms): 82 to 94 s each on one H200.", "HSE06 single point of the host alone in the dipole's cell, with a search for lower electronic states, in our DFT code (576 atoms): 93 s on one H100.", "r²SCAN relaxation of carriers that the clean core traps, in the dipole's cell, with a search for lower electronic states, in our DFT code (576 atoms): 52 s on one H200.", "r²SCAN relaxation of carriers that the clean core traps, in the dipole's cell, with a search for lower electronic states, in our DFT code (576 atoms): 54 s on one H100.", "HSE06 single point of carriers that the clean core traps, in the dipole's cell, with a search for lower electronic states, in our DFT code (576 atoms): 89 s on one H200.", "dielectric-dependent r²SCAN hybrid single point of the defect in the dipole's cell, with a search for lower electronic states, in our DFT code (576 atoms): 121 s on one H200.", "dielectric-dependent r²SCAN hybrid single point of the host alone in the dipole's cell, with a search for lower electronic states, in our DFT code (576 atoms): 113 s on one H200.", "r²SCAN relaxation of the host alone in the perfect supercell, with a search for lower electronic states, in our DFT code (576 atoms): 41 s on one H100.", "r²SCAN relaxation of the defect in the perfect supercell, with a search for lower electronic states, in our DFT code, 7 runs (576 atoms): 49 to 116 s each on one H100.", "r²SCAN relaxation of the defect in the perfect supercell, with a search for lower electronic states, in our DFT code, 8 runs (576 atoms): 43 to 107 s each on one H200.", "HSE06 single point of the defect in the perfect supercell, with a search for lower electronic states, in our DFT code, 2 runs (576 atoms): 86 s each on one H200.", "HSE06 single point of the host alone in the perfect supercell, with a search for lower electronic states, in our DFT code (576 atoms): 87 s on one H200.", "HSE06 single point of the defect in the perfect supercell, with a search for lower electronic states, in our DFT code (576 atoms): 106 s on one H100.", "dielectric-dependent r²SCAN hybrid single point of the defect in the perfect supercell, with a search for lower electronic states, in our DFT code (576 atoms): 113 s on one H200.", "dielectric-dependent r²SCAN hybrid single point of the host alone in the perfect supercell, with a search for lower electronic states, in our DFT code (576 atoms): 114 s on one H200."]}